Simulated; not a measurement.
{"formula": "CaHg3F8", "space_group": "Pm-3m", "property": "spin–orbit splittings at the band edges", "method": {"name": "r²SCAN with spin–orbit coupling", "program": "dft", "known_error": "In our tests on 11 semiconductors with no atom heavier than tellurium, r²SCAN's split-off energies were typically 5% under the measured ones (in Carrier and Wei, arXiv:cond-mat/0403409), while its gaps are usually too narrow, and its spin splittings have had only one test against measurement (Sakano et al., arXiv:1205.3005)."}, "notes": ["The bands, and so the gap, were made self-consistent with spin–orbit coupling, with no atom moved.", "The crystal has an inversion, which with time reversal keeps every level twofold, so no band's spins are split.", "The remaining notes are on the crystal's structure and ground state.", "The gap of a halide in r²SCAN is typically 25 to 35% too narrow, by our tests.", "With spin–orbit coupling a gap in r²SCAN is usually too narrow, so it needn't be nearer the real one than the gap without."], "caution": "Some of these results are doubtful; see the notes after them.", "values": {"r²SCAN_gap_without_the_coupling_eV": 2.33, "r²SCAN_gap_with_the_coupling_eV": 2.0, "valence_top_at": "Γ", "conduction_bottom_at": "Γ", "valence_spin_splitting_meV": 0, "valence_spin_splitting_coefficient_α_eV_Å": 0, "conduction_spin_splitting_meV": 0, "conduction_spin_splitting_coefficient_α_eV_Å": 0}, "structure": {"cell": {"a": 5.524}, "sites": [["Ca", "1a", 0, 0, 0], ["Hg", "3c", 0, 0.5, 0.5], ["F", "8g", 0.2466, 0.2466, 0.2466]], "relaxed_in": "r²SCAN", "starting_structure": "a calculated one from the Alexandria database"}, "ground_state": {"method": "r²SCAN", "program": "dft", "energy_above_hull_meV_per_atom": 0, "magnetic_order": "none"}, "notes_on_the_results": {"notes": ["Without the coupling, the valence edge at Γ is a threefold level. With it, the second pair of levels there lies 265 meV lower than the first, and the third 265 meV lower. The closest fit to one threefold level has a split-off energy of 265 meV, with the reverse of the coupling's sign in p orbitals. That doesn't count as a value, since without the coupling another level lies only 117 meV beyond it, and may be among those pairs.", "Without the coupling, the conduction edge isn't a threefold level that lies clear of the other bands, so it gets no split-off energy."]}, "run_times": {"this_property": ["r²SCAN+SOC single point with band energies (12 atoms, 54 k-points, with a search for the band edges over many further k-points): 4 s on 16 vCPUs (AMD EPYC)."]}}